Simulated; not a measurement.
{"formula": "Pr3Si2S8Br", "space_group": "C2/c", "property": "Bader charges", "method": {"name": "r²SCAN, with Bader's analysis of the density", "program": "our DFT code", "known_error": "In our tests on ten compounds of lanthanides with 4f in the core, our DFT code's charge on the lanthanide was 0.03 to 0.08 e higher than VASP's, and no other element's differed by more."}, "notes": ["A Bader charge is not an oxidation state: in a salt it's usually smaller, and in an alloy it also counts how the atoms share the space.", "Our own script averages the atoms' charges, and gives any maximum of the density on a bond between two like atoms of a non-metal or metalloid to those atoms.", "The remaining notes are on the crystal's structure and ground state.", "Pr is calculated as trivalent, with its 4f electrons held in the core, so their moment and levels are left out. Its PAW file is pslibrary's, regenerated with an added f projector that was set by agreement with VASP.", "The gap in r²SCAN is usually too narrow, but the 4f levels that are left out, above all Pr's and Tb's, can really lie inside a wide gap, and make the real one narrower still."], "values": {"mean_charges_e": {"Pr": 2.03, "Si": 2.73, "S": -1.36, "Br": -0.71}, "mean_basin_volumes_Å3": {"Pr": 19.8, "Si": 5.2, "S": 28.2, "Br": 38.1}}, "structure": {"cell": {"a": 15.831, "b": 7.786, "c": 11.005, "beta": 97.21}, "sites": [["Pr", "4e", 0, 0.1073, 0.25], ["Pr", "8f", 0.1952, 0.379, 0.6844], ["Si", "8f", 0.1602, 0.034, 0.0305], ["S", "8f", 0.0668, 0.1546, 0.5495], ["S", "8f", 0.1459, 0.2467, 0.1448], ["S", "8f", 0.1487, 0.0946, 0.842], ["S", "8f", 0.2169, 0.4287, 0.4155], ["Br", "4e", 0, 0.5047, 0.25]], "relaxed_in": "r²SCAN", "starting_structure": "a measured one from the Crystallography Open Database"}, "ground_state": {"method": "r²SCAN", "program": "our DFT code", "energy_above_hull_meV_per_atom": 0, "magnetic_order_without_4f_moments": "none"}, "run_times": {"this_property": ["Our DFT code, r²SCAN single point with Bader charges (28 atoms, 64 k-points): 28 s on 16 vCPUs (AMD EPYC)."]}}